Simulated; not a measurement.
{"formula": "Ti2NbGe", "space_group": "P4/mmm", "property": "plasma frequency and Fermi velocity", "method": {"name": "r²SCAN", "program": "The DFT code and BoltzTraP2 26.3.1", "known_error": "In our tests on 28 metals, its plasma frequencies missed the measured ones by 13% in the median and were mostly too high, most of all in the magnets Fe and FeSn, at 1.7 and 2.6 times the measured."}, "notes": ["BoltzTraP2 interpolated the bands from 1840 irreducible k-points. The sums over the Fermi surface are at 300 K, without spin–orbit coupling. The plasma frequency is Drude's, unscreened. All electrons are taken to have one mean free path λ, which isn't calculated. Correlations that make electrons heavier are left out."], "values": {"plasma_frequency_eV": 4.25, "rms_fermi_velocity_1e5_m_per_s": 4.22, "resistivity_times_mean_free_path_1e-16_ohm_m2": 12.0, "lowest_plasma_frequency_eV": 4.07, "highest_plasma_frequency_eV": 4.58, "resistivity_times_mean_free_path_along_best_axis_1e-16_ohm_m2": 10.5, "resistivity_times_mean_free_path_along_worst_axis_1e-16_ohm_m2": 12.9}, "structure": {"cell": {"a": 4.276, "c": 3.519}, "sites": [["Ti", "2e", 0, 0.5, 0.5], ["Nb", "1a", 0, 0, 0], ["Ge", "1c", 0.5, 0.5, 0]], "relaxed_in": "r²SCAN", "starting_structure": "a calculated one from the Alexandria database"}, "ground_state": {"method": "r²SCAN", "program": "dft", "energy_above_hull_meV_per_atom": 60, "magnetic_order": "none"}, "notes_on_the_results": {"notes": ["The plasma frequency is 4.07 eV in the ab plane and 4.58 along c, with a root mean square of 4.25. On their own k-mesh, these sums have 0.62 states per eV and atom at the Fermi level.", "The resistivity times λ is 12.9 × 10⁻¹⁶ Ω m² in the ab plane and 10.5 along c, with a harmonic mean of 12.0."]}, "run_times": {"this_property": ["r²SCAN single point with band energies, 6 runs (4 atoms, 686 k-points): from 8 s (bands at 120 k-points) to 15 s (bands at 684 k-points) on 4 vCPUs (AMD EPYC), summing to 65 s.", "r²SCAN single point with band energies (4 atoms, 686 k-points, bands at 1,840 k-points): 9 s on 16 vCPUs (AMD EPYC).", "BoltzTraP2, band interpolation and Boltzmann transport, 4 runs (4 atoms, 5 bands): from 5 s (120 irreducible k-points) to 35 s (1,840 irreducible k-points) on 4 vCPUs (AMD EPYC), summing to 58 s.", "Together these used 11 vCPU-minutes."]}}